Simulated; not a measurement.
{"step": "Zn(C2H5)* + WF6* → Zn(C2H5)F* + WF5*", "face": "W(110)", "about": "Part of a network of reactions for the thermal atomic layer deposition of W on itself. The slab was cut from the crystal at rev-vdW-DF2's lattice (a = 3.172 Å), and is 6.7 Å thick, with its lowest 50% of atoms held. In rev-vdW-DF2's tests of this slab with Cl, CO and an adatom, a finer k-mesh than the energies' moved an energy of adsorption by up to 0.04 eV (2.1%), a wider cell (where the site was the same) by 0.010 eV (0.5%), and more held layers by 0.02 eV (0.8%), where the percentages are of those energies' mean size.", "method": "Plane-wave PAW DFT in our DFT code. rev-vdW-DF2 made the structures and vibrations, from starts that learned potentials proposed, and r²SCAN+rVV10, optB88-vdW and RPBE are single points on those structures. optB88-vdW is close kin to rev-vdW-DF2, so their agreement shows little, and RPBE has no dispersion, so it binds large fragments too weakly. A star marks what is adsorbed. Each fragment is alone in its cell on a clean face, where a film that grows is crowded and rough. Energies are electronic, with no zero-point energy unless they say so. The slab is W64, with its lowest 32 atoms held, in a cell of 1.14 nm² by 25 Å, with a dipole correction. Its k-mesh is 3×3 for structures and 3×3 for energies, which are extrapolated from a Gaussian smearing of 0.2 eV. Each energy had a search for lower electronic states. rev-vdW-DF2's also tested for a magnet, and the other methods have spin only where it found one. Reactants and products are each at their lowest found, and apart, from runs that aren't among those timed here. For a metal complex that any cycle doses, a whole silane, H2, O2, O3 and N2O, that is only among the forms in which it lands from the gas.", "search": "The learned potential PET-MAD began 36 scans and 80 guesses with the bonds half made, and refined the lowest.", "known_errors": ["Against 9 binding energies of H, O and small molecules on Ru, Rh and Ir, derived from measurements, the mean absolute error was 0.33 eV (29% of the mean size) in rev-vdW-DF2, 0.49 (43%) in r²SCAN+rVV10, 0.33 (29%) in optB88-vdW and 0.29 (25%) in RPBE. In rev-vdW-DF2, all of them were too strong. RPBE's error is mostly that of NH₃ and two alkanes, which it binds too weakly or not at all. In rev-vdW-DF2, 7 differences between them of over 0.2 eV (0.61 on average) were 25% off, and 100% had the right sign. So rev-vdW-DF2 missed our pass mark (0.2 eV and 25%, with differences under 50% off and 85% right in sign). Trends between faces are barely tested. No measured case had a halogen, a precursor or a large ligand, or was on Mo or a compound.", "In all 26 whole reactions that were checked against tabulated enthalpies (of metal halides, carbonyls and RuO₄), all four methods put the way from the gaseous precursor to the film too far uphill, by a mean 1.6 to 1.9 eV a molecule (47% to 57% of the mean size). Their spread doesn't show this error, and how it's shared among the steps is unknown.", "A random 162 steps were searched again on PET-MAD alone, about three times as hard and from another seed. In rev-vdW-DF2 its top was over 0.1 eV lower (about 14% of a typical barrier) in 24, and that much higher in 11. Only 10 of the lower ones were converged saddles that lead to the products, and those were at most 0.5 eV lower.", "As a test of the program alone, VASP made r²SCAN+rVV10 single points on the same structures for 1099 steps of smaller fragments without spin. Its barriers differed from our DFT code's by a mean 0.004 eV (0.6% of their mean size), and by at most 0.03."], "outcome": "Its barrier is unknown, which doesn't show that the step is slow. The search with the potential found no path from these reactants to these products.", "reaction_energy_eV": {"rev-vdW-DF2": -1.81, "r²SCAN+rVV10": -1.94, "optB88-vdW": -1.7, "RPBE": -1.4, "range": "0.54 eV, 32% of their mean size (0.24 eV without RPBE)", "signs": "agree"}, "notes": ["WF6* is taken as it lands from the gas, with no full bond from its W to the slab. A form with one may be much lower, and may be the one in which it lands on another face."], "run_times": ["a search for a fragment's poses with the learned potential PET-MAD (108 atoms): 689 s on 16 vCPUs (Intel Xeon).", "a search for a step's saddles with the learned potential PET-MAD (115 atoms): 2,528 s on 16 vCPUs (AMD EPYC)."]}